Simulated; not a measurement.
{"formula": "KAgYBr5", "space_group": "C2/c", "property": "effective masses", "method": {"name": "r²SCAN+rVV10 without spin–orbit coupling or phonons, as the bare bands' conductivity masses, averaged over each edge's carriers at 300 K", "program": "The DFT code and BoltzTraP2 26.3.1", "known_error": "We have no test on bands as narrow as its holes', whose masses depend strongly on the functional, and whose real carriers often hop as small polarons, while in our tests the electrons' masses of 12 semiconductors were 8% off HSE06's."}, "notes": ["A carrier's mass is the harmonic mean over directions.", "The distance to the next band is the least at one k-point, among the states within 0.1 eV of the edge.", "A density-of-states mass gives the effective density of states at 300 K, and can lie under the conductivity mass where a band isn't parabolic.", "The remaining notes are on the crystal's structure and ground state.", "r²SCAN+rVV10 puts Cu's and Ag's filled d levels too high, so such a compound's gap is typically 1 to 2 eV too narrow, and can close."], "structure": {"cell": {"a": 8.807, "b": 12.475, "c": 10.12, "beta": 107.86}, "sites": [["K", "4e", 0, 0.3718, 0.25], ["Ag", "4e", 0, 0.6707, 0.25], ["Y", "4a", 0, 0, 0], ["Br", "4e", 0, 0.0983, 0.25], ["Br", "8f", 0.1342, 0.1913, 0.6163], ["Br", "8f", 0.1892, 0.4296, 0.9728]], "relaxed_in": "r²SCAN+rVV10", "starting_structure": "a calculated one from the Alexandria database"}, "values": {"electron_mass_mₑ": 0.8, "electron_masses_by_direction_mₑ": {"at 13° from the normal to the ab plane": 0.55, "along b": 0.86, "at 13° from a": 1.3}, "electron_density_of_states_mass_mₑ": 0.75, "effective_density_of_conduction_states_at_300_K_per_cm3": 1.6e+19, "conduction_bottom_at": "Γ", "distance_to_the_next_conduction_band_eV": 0.25, "hole_mass_mₑ": 3.2, "hole_masses_by_direction_mₑ": {"at 5° from [10−1]": 2.1, "along b": 3.5, "at 3° from [101]": 5.6}, "hole_density_of_states_mass_mₑ": 2.7, "effective_density_of_valence_states_at_300_K_per_cm3": 1.1e+20, "valence_top_at": "Γ", "distance_to_the_next_valence_band_eV": 0.06}, "ground_state": {"method": "r²SCAN+rVV10", "program": "dft", "energy_above_hull_meV_per_atom": 53, "magnetic_order": "none"}, "run_times": {"this_property": ["r²SCAN+rVV10 single point with band energies, 5 runs (16 atoms, 18 k-points): from 11 s (bands at 39 k-points) to 35 s (bands at 320 k-points) on 16 vCPUs (Intel Xeon), summing to 2.3 min.", "BoltzTraP2, band interpolation and Boltzmann transport (16 atoms, 8 bands, 326 irreducible k-points): 5 s on 4 vCPUs (AMD EPYC).", "Together these used 37 vCPU-minutes."]}}